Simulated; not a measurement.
{"material": "LaRh₂ on Ge(110)", "family": "metallic compounds on silicon and germanium", "design": {"semiconductor": "Ge", "face": "(110)", "contact": "LaRh2"}, "name": "LaRh₂ on Ge(110)", "semiconductor": "Ge", "semiconductor_face": "(110)", "contact": "LaRh2", "contact_structure": "relaxed from COD 1539384", "contact_space_group": "Fd-3m", "spin": "none, so any magnetic order is left out", "terminating_element": null, "segregated_element": null, "method": "Periodic cells of alternating semiconductor and contact, each with two interfaces and its own orientation of the contact, which takes the strain. The learned potential PET-MAD chose each cell's endings and arrangement. Our DFT code then relaxed all but the semiconductor's middle in r²SCAN (PAW, 480 eV). A barrier joins r²SCAN's Fermi level to the bulk's HSE06 band edges through the electrostatic potential in that middle, with spin–orbit coupling in the valence edge. It and the interface energy are means of the cell's two interfaces. The interface energy is against the bulk semiconductor and the strained contact, whose strain energy is the learned potential's, at the chemical potentials given, and against the pure element for any added atoms. A relaxation has settled once its forces are under 0.12 eV/Å and the next step promises under 0.03 eV, or once they are under 0.35 eV/Å and two steps have gained under 0.03 eV.", "check_against_measurements": {"summary": "This method failed its comparison with measurements on such contacts. Against published barriers of 12 compound contacts on Si and Ge, half of them sputtered nitrides and most with one reading, it was 0.30 eV off (root mean square). The difference between two contacts was 0.36 eV off, which is worse than the 0.26 eV of predicting none, and had the right sign in only 7 of 18 pairs that differ by 0.2 eV or more. Three of the nitrides, including the worst miss, had an amorphous layer at the interface, which the calculation lacks, but it fails without them too. SiGe and interface energies are unchecked. So these values are this method's, and aren't known to be a real contact's.", "properties": {}}, "known_limit": "In the comparison with measurements, six of the seven contacts on Ge whose electron barriers were calculated under 0.35 eV measure 0.49 to 0.60 eV. So a low calculated electron barrier on Ge, or a high one for holes, is probably not a real contact's.", "notes": ["every interface is clean and at 0 K; the search lets the outer 3 to 4 Å of each crystal mix, which for a reactive metal can take up most or all of the contact, as that may be only 11 Å thick", "the search is short and can miss the lowest arrangement, and the barriers have no image lowering or band bending", "the k-mesh is shifted to leave out the zone's centre, so states at a band's very edge aren't sampled; a negative barrier means that the Fermi level lies in the band, and its size is rough", "VASP supplied the band edges' small steps from the k-mesh to the true extrema, and the spin–orbit shift"], "caution": "Some of these results are doubtful; see the notes after them.", "electron_barrier_eV": 0.5, "hole_barrier_eV": 0.16, "hse06_band_gap_eV": 0.65, "interface_energy_J_per_m2": -0.32, "values_are": "means over the cells", "cells_without_a_result": 0, "barrier_standard_error_eV": 0.11, "barrier_standard_error_is": "from these cells' scatter", "chemical_potentials_against_the_elements_eV": {"Ge": 0.0, "La": -1.1, "Rh": -0.55}, "cells": [{"contact_face": "(110)", "contact_strains_percent": [4.9, 4.9], "area_angstrom2": 45.6, "formula": "Ge50La14Rh22", "electron_barrier_eV": 0.61, "hole_barrier_eV": 0.04, "interface_energy_J_per_m2": -0.59, "rough_electron_barriers_at_the_semiconductors_upper_and_lower_faces_from_the_field_in_its_middle_eV": [0.8, 0.42], "depth_of_the_deepest_atom_whose_bonding_differs_from_the_bulks_angstrom": 3.9, "k_mesh": [6, 4, 1], "largest_force_eV_per_angstrom": 0.049, "relaxation_settled": true, "thickest_mixed_layer_angstrom": 2.9, "contact_atoms": 36, "contact_atoms_over_3.6_angstrom_from_the_semiconductors": 18, "structure_from_the_learned_potential": {"lattice_angstrom": [[0.0, 5.676, 0.0], [-8.027, 0.0, 0.0], [3.353, 0.356, 40.778]], "species": ["Rh", "La", "La", "Rh", "Rh", "Rh", "Ge", "Ge", "La", "Ge", "Rh", "Ge", "Rh", "La", "Ge", "Ge", "Ge", "Ge", "Ge", "Ge", "Ge", "Ge", "Ge", "Ge", "Ge", "Ge", "Ge", "Ge", "Ge", "Ge", "Ge", "Ge", "Ge", "Ge", "Ge", "Ge", "Ge", "Ge", "Ge", "Ge", "Ge", "Ge", "Ge", "Ge", "Ge", "Ge", "Ge", "Ge", "Ge", "Ge", "Ge", "Ge", "Ge", "Ge", "Ge", "La", "La", "Ge", "Ge", "Ge", "Ge", "Ge", "Rh", "Rh", "La", "La", "Rh", "Rh", "Rh", "Rh", "La", "La", "Rh", "Rh", "Rh", "Rh", "La", "La", "Rh", "Rh", "Rh", "Rh", "La", "La", "Rh", "Rh"], "cartesian_positions_angstrom": [[-1.131, 2.186, -16.422], [-3.914, 0.959, -16.307], [-6.068, 4.031, -16.124], [-0.961, 5.125, -16.136], [-2.986, 3.561, -14.839], [-6.999, 1.488, -14.813], [-0.574, 3.326, -14.37], [-4.867, 2.479, -13.778], [-1.603, 0.334, -13.324], [-6.001, 0.234, -13.046], [-4.304, 4.393, -12.337], [-2.217, 3.197, -12.049], [-4.124, 1.548, -11.669], [-7.089, 3.193, -11.624], [-0.082, 0.052, -10.287], [-4.059, 5.239, -10.109], [-2.128, 1.436, -10.051], [-5.905, 1.147, -9.807], [-0.022, 4.34, -8.137], [-1.968, 2.816, -8.022], [-6.045, 2.841, -8.026], [-3.98, 4.164, -7.948], [-6.02, 1.419, -6.02], [-2.007, 1.419, -6.02], [-4.013, 0.0, -6.02], [0.0, 0.0, -6.02], [-4.013, 4.257, -4.013], [0.0, 4.257, -4.013], [-2.007, 2.838, -4.013], [-6.02, 2.838, -4.013], [-2.007, 1.419, -2.007], [-6.02, 1.419, -2.007], [0.0, 0.0, -2.007], [-4.013, 0.0, -2.007], [0.0, 4.257, 0.0], [-4.013, 4.257, 0.0], [-6.02, 2.838, 0.0], [-2.007, 2.838, 0.0], [-6.02, 1.419, 2.007], [-2.007, 1.419, 2.007], [-4.013, 0.0, 2.007], [0.0, 0.0, 2.007], [-4.013, 4.257, 4.013], [0.0, 4.257, 4.013], [-2.007, 2.838, 4.013], [-6.02, 2.838, 4.013], [-2.007, 1.419, 6.02], [-6.02, 1.419, 6.02], [0.0, 0.0, 6.02], [-4.013, 0.0, 6.02], [-6.001, 2.905, 7.97], [-8.008, 4.336, 8.09], [-2.007, 2.755, 8.144], [-3.921, 4.387, 8.143], [-6.938, 1.357, 9.747], [-1.739, 0.029, 10.243], [-5.66, 4.356, 10.766], [-2.935, 2.755, 10.867], [-0.462, 2.839, 11.209], [-6.299, 1.476, 12.162], [-3.76, 1.175, 12.918], [-7.613, 4.154, 13.202], [-5.742, 5.582, 13.943], [-5.625, 2.802, 14.034], [-2.928, 4.092, 14.08], [-0.763, 1.276, 14.289], [-3.634, 1.29, 15.407], [-7.79, 4.128, 15.544], [-1.735, 2.734, 16.793], [-1.724, 5.535, 16.792], [-6.567, 1.34, 16.73], [-4.738, 4.181, 16.877], [-3.737, 1.304, 18.05], [-7.705, 4.151, 18.104], [-5.696, 2.731, 19.369], [-5.701, 5.552, 19.372], [-2.615, 4.141, 19.446], [-0.777, 1.306, 19.303], [-7.701, 4.117, 20.707], [-3.667, 1.298, 20.679], [-1.677, 5.569, 21.965], [-1.678, 2.728, 21.991], [-6.631, 1.242, 21.809], [-4.764, 4.087, 22.02], [-3.653, 1.294, 23.313], [-7.75, 4.151, 23.308]]}, "structure_relaxed_in_r2scan": {"lattice_angstrom": [[0.0, 5.676, 0.0], [-8.027, 0.0, 0.0], [3.306, 0.332, 40.766]], "species": ["Rh", "La", "La", "Rh", "Rh", "Rh", "Ge", "Ge", "La", "Ge", "Rh", "Ge", "Rh", "La", "Ge", "Ge", "Ge", "Ge", "Ge", "Ge", "Ge", "Ge", "Ge", "Ge", "Ge", "Ge", "Ge", "Ge", "Ge", "Ge", "Ge", "Ge", "Ge", "Ge", "Ge", "Ge", "Ge", "Ge", "Ge", "Ge", "Ge", "Ge", "Ge", "Ge", "Ge", "Ge", "Ge", "Ge", "Ge", "Ge", "Ge", "Ge", "Ge", "Ge", "Ge", "La", "La", "Ge", "Ge", "Ge", "Ge", "Ge", "Rh", "Rh", "La", "La", "Rh", "Rh", "Rh", "Rh", "La", "La", "Rh", "Rh", "Rh", "Rh", "La", "La", "Rh", "Rh", "Rh", "Rh", "La", "La", "Rh", "Rh"], "cartesian_positions_angstrom": [[-1.062, 2.251, -16.477], [-3.84, 0.96, -16.425], [-5.978, 4.016, -16.158], [-0.86, 5.188, -16.062], [-2.888, 3.541, -14.815], [-6.983, 1.421, -14.873], [-0.478, 3.317, -14.404], [-4.779, 2.41, -13.82], [-1.635, 0.316, -13.376], [-5.984, 0.232, -13.09], [-4.375, 4.354, -12.342], [-2.285, 3.182, -12.024], [-4.17, 1.499, -11.658], [-7.082, 3.177, -11.665], [-0.132, 0.032, -10.301], [-4.104, 5.214, -10.115], [-2.178, 1.421, -10.064], [-5.947, 1.122, -9.799], [-0.048, 4.349, -8.13], [-1.984, 2.808, -8.039], [-6.07, 2.835, -8.033], [-3.996, 4.162, -7.94], [-6.02, 1.419, -6.02], [-2.007, 1.419, -6.02], [-4.013, 0.0, -6.02], [0.0, 0.0, -6.02], [-4.013, 4.257, -4.013], [0.0, 4.257, -4.013], [-2.007, 2.838, -4.013], [-6.02, 2.838, -4.013], [-2.007, 1.419, -2.007], [-6.02, 1.419, -2.007], [0.0, 0.0, -2.007], [-4.013, 0.0, -2.007], [0.0, 4.257, 0.0], [-4.013, 4.257, 0.0], [-6.02, 2.838, 0.0], [-2.007, 2.838, 0.0], [-6.02, 1.419, 2.007], [-2.007, 1.419, 2.007], [-4.013, 0.0, 2.007], [0.0, 0.0, 2.007], [-4.013, 4.257, 4.013], [0.0, 4.257, 4.013], [-2.007, 2.838, 4.013], [-6.02, 2.838, 4.013], [-2.007, 1.419, 6.02], [-6.02, 1.419, 6.02], [0.0, 0.0, 6.02], [-4.013, 0.0, 6.02], [-5.996, 2.918, 7.953], [-7.995, 4.354, 8.12], [-2.016, 2.76, 8.141], [-3.918, 4.41, 8.15], [-7.034, 1.406, 9.689], [-1.714, -0.038, 10.296], [-5.628, 4.363, 10.768], [-2.965, 2.678, 10.846], [-0.482, 2.847, 11.223], [-6.427, 1.501, 12.135], [-3.822, 1.208, 12.948], [-7.639, 4.146, 13.224], [-5.793, 5.594, 13.829], [-5.618, 2.816, 14.0], [-2.943, 4.114, 14.147], [-0.786, 1.277, 14.372], [-3.618, 1.284, 15.421], [-7.779, 4.126, 15.576], [-1.721, 2.731, 16.809], [-1.728, 5.512, 16.812], [-6.501, 1.326, 16.681], [-4.758, 4.145, 16.888], [-3.761, 1.243, 18.027], [-7.701, 4.193, 18.12], [-5.689, 2.719, 19.352], [-5.693, 5.535, 19.394], [-2.654, 4.143, 19.447], [-0.727, 1.305, 19.246], [-7.673, 4.029, 20.713], [-3.654, 1.386, 20.65], [-1.684, 5.552, 21.871], [-1.65, 2.711, 21.979], [-6.617, 1.223, 21.742], [-4.755, 4.103, 22.011], [-3.632, 1.221, 23.257], [-7.764, 4.229, 23.306]]}}, {"contact_face": "(100)", "contact_strains_percent": [4.9, -1.1], "area_angstrom2": 91.1, "formula": "Ge104La22Rh36", "electron_barrier_eV": 0.27, "hole_barrier_eV": 0.38, "interface_energy_J_per_m2": -0.21, "rough_electron_barriers_at_the_semiconductors_upper_and_lower_faces_from_the_field_in_its_middle_eV": [0.14, 0.4], "k_mesh": [4, 2, 1], "largest_force_eV_per_angstrom": 0.11, "relaxation_settled": true, "thickest_mixed_layer_angstrom": 3.2, "contact_atoms": 58, "contact_atoms_over_3.6_angstrom_from_the_semiconductors": 26, "structure_from_the_learned_potential": {"lattice_angstrom": [[-8.027, 0.0, 0.0], [-4.013, -11.351, 0.0], [1.721, 3.365, 37.93]], "species": ["Rh", "Rh", "Rh", "Rh", "Rh", "Rh", "La", "La", "La", "Ge", "Rh", "Rh", "Rh", "Ge", "Rh", "Rh", "La", "La", "Ge", "Rh", "Ge", "Ge", "Ge", "Ge", "Ge", "La", "Ge", "Ge", "Ge", "Ge", "Ge", "Ge", "Ge", "Ge", "Ge", "Ge", "Ge", "Ge", "Ge", "Ge", "Ge", "Ge", "Ge", "Ge", "Ge", "Ge", "Ge", "Ge", "Ge", "Ge", "Ge", "Ge", "Ge", "Ge", "Ge", "Ge", "Ge", "Ge", "Ge", "Ge", "Ge", "Ge", "Ge", "Ge", "Ge", "Ge", "Ge", "Ge", "Ge", "Ge", "Ge", "Ge", "Ge", "Ge", "Ge", "Ge", "Ge", "Ge", "Ge", "Ge", "Ge", "Ge", "Ge", "Ge", "Ge", "Ge", "Ge", "Ge", "Ge", "Ge", "Ge", "Ge", "Ge", "Ge", "Ge", "Ge", "Ge", "Ge", "Ge", "Ge", "Ge", "Ge", "Ge", "Ge", "Ge", "Ge", "Ge", "Ge", "Ge", "Ge", "Ge", "Ge", "Ge", "Ge", "La", "La", "Ge", "Ge", "Ge", "Ge", "Ge", "Ge", "Ge", "La", "La", "Rh", "Rh", "Rh", "Ge", "Rh", "Rh", "Rh", "La", "La", "La", "Rh", "Rh", "Rh", "Rh", "Rh", "Rh", "La", "La", "La", "Rh", "Rh", "Rh", "Rh", "Rh", "Rh", "La", "La", "La", "Rh", "Rh", "Rh", "Rh", "Rh", "Rh", "La", "La", "La"], "cartesian_positions_angstrom": [[-9.777, -6.346, -16.315], [-5.821, -10.237, -16.064], [-3.748, -4.616, -16.089], [-5.686, -2.737, -15.968], [-7.834, -0.765, -15.927], [-7.89, -8.385, -15.915], [-10.844, -9.203, -15.216], [-2.716, -1.784, -15.231], [-6.627, -5.66, -15.263], [-7.619, -2.706, -14.449], [-3.566, -6.506, -14.21], [-9.507, -4.408, -14.169], [-5.803, -8.359, -14.146], [-9.146, -6.898, -14.061], [-7.708, -10.394, -13.959], [-5.951, -1.048, -13.588], [-4.884, -10.9, -13.01], [-4.528, -3.929, -12.987], [-9.771, -10.154, -12.584], [-7.431, -6.475, -12.403], [-3.788, -0.956, -12.321], [-5.019, -6.912, -12.295], [-1.608, -2.838, -12.265], [-7.201, -8.824, -12.127], [-7.225, -1.962, -11.687], [-10.181, -7.407, -11.237], [-7.971, -5.525, -10.221], [-2.082, -4.171, -10.172], [-4.283, -5.501, -10.106], [-6.207, -3.855, -10.105], [-5.998, -9.921, -10.089], [-7.943, -0.158, -9.976], [-9.897, -10.21, -9.964], [-3.833, -0.174, -9.955], [-8.002, -6.996, -8.143], [-4.035, -7.036, -8.11], [-9.99, -8.496, -8.08], [-6.026, -8.499, -8.069], [-2.016, -2.914, -8.039], [-8.077, -1.454, -7.946], [-6.039, -2.783, -7.946], [-3.975, -1.493, -7.951], [-10.033, -9.932, -6.02], [-6.02, -9.932, -6.02], [-6.02, -4.257, -6.02], [-2.007, -4.257, -6.02], [-8.027, -5.676, -6.02], [-4.013, -5.676, -6.02], [-8.027, -11.351, -6.02], [-4.013, -11.351, -6.02], [-8.027, -7.095, -4.013], [-4.013, -7.095, -4.013], [-4.013, -1.419, -4.013], [-8.027, -1.419, -4.013], [-6.02, -2.838, -4.013], [-2.007, -2.838, -4.013], [-6.02, -8.514, -4.013], [-10.033, -8.514, -4.013], [-6.02, -4.257, -2.007], [-2.007, -4.257, -2.007], [-6.02, -9.932, -2.007], [-10.033, -9.932, -2.007], [-8.027, -11.351, -2.007], [-4.013, -11.351, -2.007], [-4.013, -5.676, -2.007], [-8.027, -5.676, -2.007], [-4.013, -1.419, 0.0], [-8.027, -1.419, 0.0], [-4.013, -7.095, 0.0], [-8.027, -7.095, 0.0], [-6.02, -8.514, 0.0], [-10.033, -8.514, 0.0], [-2.007, -2.838, 0.0], [-6.02, -2.838, 0.0], [-6.02, -9.932, 2.007], [-10.033, -9.932, 2.007], [-2.007, -4.257, 2.007], [-6.02, -4.257, 2.007], [-4.013, -5.676, 2.007], [-8.027, -5.676, 2.007], [-4.013, -11.351, 2.007], [-8.027, -11.351, 2.007], [-4.013, -7.095, 4.013], [-8.027, -7.095, 4.013], [-8.027, -1.419, 4.013], [-4.013, -1.419, 4.013], [-2.007, -2.838, 4.013], [-6.02, -2.838, 4.013], [-10.033, -8.514, 4.013], [-6.02, -8.514, 4.013], [-2.007, -4.257, 6.02], [-6.02, -4.257, 6.02], [-10.033, -9.932, 6.02], [-6.02, -9.932, 6.02], [-4.013, -11.351, 6.02], [-8.027, -11.351, 6.02], [-8.027, -5.676, 6.02], [-4.013, -5.676, 6.02], [-8.019, -1.478, 7.926], [-4.033, -1.481, 7.938], [-2.008, -2.81, 7.941], [-6.018, -2.838, 7.984], [-8.038, -7.059, 8.133], [-6.011, -8.527, 8.124], [-3.983, -7.006, 8.117], [-10.058, -8.586, 8.142], [-6.091, -10.346, 9.997], [-1.91, -3.959, 10.047], [-8.116, -0.415, 10.087], [-4.131, -0.323, 10.062], [-7.938, -5.374, 10.102], [-5.9, -4.036, 10.098], [-10.13, -10.248, 10.114], [-3.922, -5.491, 10.158], [-4.107, -8.321, 11.197], [-8.033, -8.376, 11.223], [-1.044, -2.176, 11.811], [-6.061, -3.05, 12.426], [-4.09, -1.153, 12.433], [-8.033, -5.318, 12.673], [-6.027, -10.418, 12.746], [-10.085, -7.017, 12.842], [-5.961, -6.963, 13.116], [-3.22, -4.249, 13.079], [-6.975, -0.028, 13.291], [-2.035, -1.289, 13.837], [-8.108, -3.105, 13.831], [-8.089, -10.699, 14.128], [-7.673, -8.326, 14.304], [-5.967, -4.839, 14.231], [-3.934, -6.83, 14.374], [-10.062, -8.796, 14.441], [-5.022, -2.147, 15.325], [-4.956, -9.54, 15.414], [-9.09, -5.792, 15.546], [-6.218, -6.986, 15.991], [-2.07, -3.126, 15.989], [-8.098, -1.297, 16.005], [-10.128, -10.789, 16.193], [-4.129, -5.043, 16.264], [-8.159, -9.018, 16.506], [-2.969, -7.861, 17.324], [-6.958, -4.041, 17.13], [-2.995, -0.259, 17.01], [-6.042, -8.768, 18.16], [-2.031, -4.991, 18.08], [-6.073, -1.304, 18.047], [-4.081, -10.754, 18.042], [-8.033, -6.958, 18.174], [-4.007, -3.09, 18.025], [-5.156, -6.045, 19.058], [-1.106, -2.203, 18.833], [-9.05, -9.875, 19.179], [-4.04, -8.826, 20.009], [-8.03, -5.026, 19.951], [-4.0, -1.236, 19.949], [-6.062, -10.701, 19.959], [-10.062, -6.922, 20.002], [-5.983, -3.232, 19.908], [-7.131, -7.887, 21.065], [-3.035, -4.117, 20.75], [-7.126, -0.425, 20.762]]}, "structure_relaxed_in_r2scan": {"lattice_angstrom": [[-8.027, 0.0, 0.0], [-4.013, -11.351, 0.0], [1.694, 3.377, 37.906]], "species": ["Rh", "Rh", "Rh", "Rh", "Rh", "Rh", "La", "La", "La", "Ge", "Rh", "Rh", "Rh", "Ge", "Rh", "Rh", "La", "La", "Ge", "Rh", "Ge", "Ge", "Ge", "Ge", "Ge", "La", "Ge", "Ge", "Ge", "Ge", "Ge", "Ge", "Ge", "Ge", "Ge", "Ge", "Ge", "Ge", "Ge", "Ge", "Ge", "Ge", "Ge", "Ge", "Ge", "Ge", "Ge", "Ge", "Ge", "Ge", "Ge", "Ge", "Ge", "Ge", "Ge", "Ge", "Ge", "Ge", "Ge", "Ge", "Ge", "Ge", "Ge", "Ge", "Ge", "Ge", "Ge", "Ge", "Ge", "Ge", "Ge", "Ge", "Ge", "Ge", "Ge", "Ge", "Ge", "Ge", "Ge", "Ge", "Ge", "Ge", "Ge", "Ge", "Ge", "Ge", "Ge", "Ge", "Ge", "Ge", "Ge", "Ge", "Ge", "Ge", "Ge", "Ge", "Ge", "Ge", "Ge", "Ge", "Ge", "Ge", "Ge", "Ge", "Ge", "Ge", "Ge", "Ge", "Ge", "Ge", "Ge", "Ge", "Ge", "Ge", "La", "La", "Ge", "Ge", "Ge", "Ge", "Ge", "Ge", "Ge", "La", "La", "Rh", "Rh", "Rh", "Ge", "Rh", "Rh", "Rh", "La", "La", "La", "Rh", "Rh", "Rh", "Rh", "Rh", "Rh", "La", "La", "La", "Rh", "Rh", "Rh", "Rh", "Rh", "Rh", "La", "La", "La", "Rh", "Rh", "Rh", "Rh", "Rh", "Rh", "La", "La", "La"], "cartesian_positions_angstrom": [[-9.735, -6.334, -16.329], [-5.806, -10.276, -16.049], [-3.73, -4.529, -16.05], [-5.673, -2.74, -15.984], [-7.871, -0.743, -15.889], [-7.9, -8.356, -15.882], [-10.833, -9.223, -15.223], [-2.728, -1.782, -15.216], [-6.587, -5.664, -15.303], [-7.596, -2.711, -14.477], [-3.519, -6.481, -14.248], [-9.519, -4.405, -14.205], [-5.821, -8.393, -14.148], [-9.117, -6.875, -14.066], [-7.73, -10.368, -13.971], [-5.974, -1.038, -13.592], [-4.876, -10.872, -13.006], [-4.544, -3.898, -13.015], [-9.773, -10.138, -12.571], [-7.396, -6.467, -12.421], [-3.819, -0.927, -12.337], [-5.008, -6.888, -12.377], [-1.576, -2.873, -12.278], [-7.249, -8.81, -12.122], [-7.237, -1.968, -11.684], [-10.193, -7.41, -11.277], [-7.981, -5.543, -10.219], [-2.088, -4.169, -10.164], [-4.289, -5.508, -10.126], [-6.226, -3.878, -10.104], [-6.008, -9.921, -10.101], [-7.956, -0.183, -9.959], [-9.919, -10.216, -9.946], [-3.847, -0.178, -9.962], [-7.998, -6.996, -8.136], [-4.042, -7.033, -8.103], [-9.991, -8.496, -8.083], [-6.022, -8.507, -8.073], [-2.02, -2.92, -8.03], [-8.079, -1.473, -7.93], [-6.035, -2.794, -7.947], [-3.978, -1.494, -7.951], [-10.033, -9.932, -6.02], [-6.02, -9.932, -6.02], [-6.02, -4.257, -6.02], [-2.007, -4.257, -6.02], [-8.027, -5.676, -6.02], [-4.013, -5.676, -6.02], [-8.027, -11.351, -6.02], [-4.013, -11.351, -6.02], [-8.027, -7.095, -4.013], [-4.013, -7.095, -4.013], [-4.013, -1.419, -4.013], [-8.027, -1.419, -4.013], [-6.02, -2.838, -4.013], [-2.007, -2.838, -4.013], [-6.02, -8.514, -4.013], [-10.033, -8.514, -4.013], [-6.02, -4.257, -2.007], [-2.007, -4.257, -2.007], [-6.02, -9.932, -2.007], [-10.033, -9.932, -2.007], [-8.027, -11.351, -2.007], [-4.013, -11.351, -2.007], [-4.013, -5.676, -2.007], [-8.027, -5.676, -2.007], [-4.013, -1.419, 0.0], [-8.027, -1.419, 0.0], [-4.013, -7.095, 0.0], [-8.027, -7.095, 0.0], [-6.02, -8.514, 0.0], [-10.033, -8.514, 0.0], [-2.007, -2.838, 0.0], [-6.02, -2.838, 0.0], [-6.02, -9.932, 2.007], [-10.033, -9.932, 2.007], [-2.007, -4.257, 2.007], [-6.02, -4.257, 2.007], [-4.013, -5.676, 2.007], [-8.027, -5.676, 2.007], [-4.013, -11.351, 2.007], [-8.027, -11.351, 2.007], [-4.013, -7.095, 4.013], [-8.027, -7.095, 4.013], [-8.027, -1.419, 4.013], [-4.013, -1.419, 4.013], [-2.007, -2.838, 4.013], [-6.02, -2.838, 4.013], [-10.033, -8.514, 4.013], [-6.02, -8.514, 4.013], [-2.007, -4.257, 6.02], [-6.02, -4.257, 6.02], [-10.033, -9.932, 6.02], [-6.02, -9.932, 6.02], [-4.013, -11.351, 6.02], [-8.027, -11.351, 6.02], [-8.027, -5.676, 6.02], [-4.013, -5.676, 6.02], [-8.013, -1.476, 7.913], [-4.027, -1.479, 7.927], [-2.005, -2.806, 7.927], [-6.012, -2.848, 7.992], [-8.044, -7.054, 8.154], [-6.011, -8.533, 8.13], [-3.983, -7.0, 8.129], [-10.066, -8.587, 8.131], [-6.086, -10.357, 10.001], [-1.943, -3.944, 10.035], [-8.096, -0.433, 10.087], [-4.128, -0.352, 10.073], [-7.961, -5.351, 10.107], [-5.894, -4.038, 10.117], [-10.114, -10.245, 10.097], [-3.927, -5.528, 10.194], [-4.106, -8.365, 11.225], [-8.045, -8.38, 11.245], [-1.052, -2.17, 11.805], [-6.084, -3.04, 12.446], [-4.113, -1.151, 12.444], [-8.026, -5.333, 12.667], [-6.019, -10.438, 12.778], [-10.092, -7.024, 12.84], [-5.946, -6.968, 13.136], [-3.213, -4.236, 13.072], [-7.008, -0.044, 13.35], [-2.058, -1.322, 13.842], [-8.147, -3.122, 13.838], [-8.093, -10.707, 14.149], [-7.665, -8.366, 14.301], [-5.964, -4.835, 14.245], [-3.917, -6.792, 14.402], [-10.058, -8.779, 14.473], [-5.022, -2.13, 15.333], [-4.967, -9.563, 15.468], [-9.038, -5.808, 15.537], [-6.229, -7.016, 15.973], [-2.095, -3.158, 15.958], [-8.114, -1.28, 15.997], [-10.113, -10.828, 16.175], [-4.108, -5.008, 16.253], [-8.135, -9.011, 16.522], [-2.953, -7.866, 17.292], [-6.957, -4.038, 17.12], [-2.999, -0.284, 17.031], [-6.022, -8.735, 18.156], [-2.036, -4.985, 18.076], [-6.095, -1.311, 18.043], [-4.062, -10.757, 18.039], [-8.038, -6.925, 18.148], [-4.002, -3.083, 18.018], [-5.114, -6.021, 19.043], [-1.092, -2.206, 18.809], [-9.057, -9.843, 19.177], [-4.023, -8.831, 19.976], [-8.031, -5.012, 19.942], [-4.008, -1.217, 19.917], [-6.089, -10.685, 19.925], [-10.088, -6.927, 19.986], [-5.963, -3.248, 19.894], [-7.133, -7.847, 21.008], [-3.005, -4.097, 20.728], [-7.144, -0.394, 20.702]]}}, {"contact_face": "(100)", "contact_strains_percent": [4.9, -1.1], "area_angstrom2": 91.1, "formula": "Ge99La24Rh43", "electron_barrier_eV": 0.61, "hole_barrier_eV": 0.04, "interface_energy_J_per_m2": -0.17, "rough_electron_barriers_at_the_semiconductors_upper_and_lower_faces_from_the_field_in_its_middle_eV": [0.46, 0.76], "depth_of_the_deepest_atom_whose_bonding_differs_from_the_bulks_angstrom": 3.8, "k_mesh": [6, 2, 1], "largest_force_eV_per_angstrom": 0.195, "relaxation_settled": true, "thickest_mixed_layer_angstrom": 2.9, "contact_atoms": 67, "contact_atoms_over_3.6_angstrom_from_the_semiconductors": 32, "structure_from_the_learned_potential": {"lattice_angstrom": [[0.0, 5.676, 0.0], [-16.053, 0.0, 0.0], [5.506, -1.128, 38.804]], "species": ["La", "La", "La", "Rh", "Rh", "Rh", "Rh", "Rh", "Rh", "La", "La", "La", "Ge", "Ge", "Ge", "Rh", "Rh", "Ge", "Rh", "Ge", "Rh", "Rh", "Rh", "La", "Ge", "Ge", "Ge", "Ge", "Ge", "Ge", "La", "Ge", "Ge", "Ge", "Ge", "Ge", "Ge", "Ge", "Ge", "Ge", "Ge", "Ge", "Ge", "Ge", "Ge", "Ge", "Ge", "Ge", "Ge", "Ge", "Ge", "Ge", "Ge", "Ge", "Ge", "Ge", "Ge", "Ge", "Ge", "Ge", "Ge", "Ge", "Ge", "Ge", "Ge", "Ge", "Ge", "Ge", "Ge", "Ge", "Ge", "Ge", "Ge", "Ge", "Ge", "Ge", "Ge", "Ge", "Ge", "Ge", "Ge", "Ge", "Ge", "Ge", "Ge", "Ge", "Ge", "Ge", "Ge", "Ge", "Ge", "Ge", "Ge", "Ge", "Ge", "Ge", "Ge", "Ge", "Ge", "Ge", "Ge", "Ge", "Ge", "Ge", "Ge", "Ge", "Ge", "Ge", "Ge", "Ge", "Ge", "Ge", "La", "La", "Rh", "Ge", "Ge", "Ge", "Ge", "Ge", "Ge", "La", "La", "Rh", "Ge", "Rh", "Rh", "Rh", "Rh", "Rh", "La", "La", "La", "Rh", "Rh", "Rh", "Rh", "Rh", "Rh", "La", "La", "La", "Rh", "Rh", "Rh", "Rh", "Rh", "Rh", "La", "La", "La", "Rh", "Rh", "Rh", "Rh", "Rh", "Rh", "La", "La", "La", "Rh", "Rh", "Rh", "Rh", "Rh", "Rh"], "cartesian_positions_angstrom": [[-13.833, 0.251, -16.271], [-3.336, 0.27, -16.03], [-8.207, 0.287, -16.123], [-7.146, 3.16, -15.569], [-9.71, 3.161, -15.471], [-1.746, 3.041, -15.189], [-15.187, 3.002, -15.139], [-4.528, 3.058, -14.898], [-12.316, 3.053, -14.896], [-0.514, 0.149, -14.168], [-11.161, 0.284, -13.994], [-5.485, 0.309, -13.069], [-13.948, 4.317, -13.5], [-2.846, 2.147, -13.189], [-13.912, 1.741, -13.378], [-8.401, 1.773, -13.508], [-8.41, 4.59, -13.368], [-6.415, 3.166, -13.324], [-2.825, 4.709, -13.212], [-10.368, 3.147, -13.128], [-12.378, 3.286, -11.836], [-4.623, 3.151, -11.785], [-14.2, 0.064, -11.571], [-0.239, 2.976, -11.162], [-2.241, 0.345, -11.248], [-8.489, 0.488, -11.489], [-10.746, 1.662, -10.359], [-4.308, 5.044, -10.197], [-12.114, 5.166, -10.275], [-5.563, 1.554, -10.174], [-8.033, 3.286, -10.651], [-13.396, 1.853, -10.124], [0.009, 0.243, -9.978], [-1.968, 2.635, -8.247], [-10.064, 2.792, -8.073], [-6.013, 2.799, -8.008], [-0.088, 4.272, -8.046], [-3.936, 4.139, -7.956], [-12.031, 4.272, -7.98], [-14.049, 2.896, -7.996], [-8.033, 4.396, -8.052], [-14.047, 1.419, -6.02], [-10.033, 1.419, -6.02], [-6.02, 1.419, -6.02], [-2.007, 1.419, -6.02], [-12.04, 0.0, -6.02], [-8.027, 0.0, -6.02], [-4.013, 0.0, -6.02], [0.0, 0.0, -6.02], [-12.04, 4.257, -4.013], [-8.027, 4.257, -4.013], [-4.013, 4.257, -4.013], [0.0, 4.257, -4.013], [-10.033, 2.838, -4.013], [-6.02, 2.838, -4.013], [-2.007, 2.838, -4.013], [-14.047, 2.838, -4.013], [-10.033, 1.419, -2.007], [-6.02, 1.419, -2.007], [-2.007, 1.419, -2.007], [-14.047, 1.419, -2.007], [-8.027, 0.0, -2.007], [-4.013, 0.0, -2.007], [0.0, 0.0, -2.007], [-12.04, 0.0, -2.007], [-8.027, 4.257, 0.0], [-4.013, 4.257, 0.0], [0.0, 4.257, 0.0], [-12.04, 4.257, 0.0], [-6.02, 2.838, 0.0], [-2.007, 2.838, 0.0], [-14.047, 2.838, 0.0], [-10.033, 2.838, 0.0], [-6.02, 1.419, 2.007], [-2.007, 1.419, 2.007], [-14.047, 1.419, 2.007], [-10.033, 1.419, 2.007], [-4.013, 0.0, 2.007], [0.0, 0.0, 2.007], [-12.04, 0.0, 2.007], [-8.027, 0.0, 2.007], [-4.013, 4.257, 4.013], [0.0, 4.257, 4.013], [-12.04, 4.257, 4.013], [-8.027, 4.257, 4.013], [-2.007, 2.838, 4.013], [-14.047, 2.838, 4.013], [-10.033, 2.838, 4.013], [-6.02, 2.838, 4.013], [-2.007, 1.419, 6.02], [-14.047, 1.419, 6.02], [-10.033, 1.419, 6.02], [-6.02, 1.419, 6.02], [0.0, 0.0, 6.02], [-12.04, 0.0, 6.02], [-8.027, 0.0, 6.02], [-4.013, 0.0, 6.02], [-12.109, 4.245, 7.966], [-5.994, 2.947, 7.916], [-3.947, 4.256, 8.018], [-8.029, 4.273, 8.036], [-16.003, 4.132, 8.049], [-1.985, 2.766, 8.037], [-10.02, 2.822, 8.11], [-13.969, 2.588, 8.237], [-12.426, 0.549, 9.511], [-6.016, 1.508, 9.825], [-4.069, 5.705, 10.0], [-7.909, 5.656, 10.072], [-10.032, 1.289, 10.158], [-2.084, 1.475, 10.129], [-0.358, 5.299, 10.198], [-12.061, 3.346, 10.959], [-15.572, 2.367, 11.572], [-12.285, 0.561, 11.96], [-14.553, 5.234, 11.979], [-5.777, 2.515, 12.033], [-4.274, 4.777, 12.323], [-7.249, 4.819, 12.385], [-1.497, 4.723, 12.446], [-10.092, 4.866, 12.637], [-8.731, 2.03, 13.042], [-2.884, 1.913, 13.216], [-5.71, 0.678, 13.749], [-12.97, 2.006, 13.892], [-0.199, 0.536, 13.948], [-0.294, 3.335, 14.084], [-5.63, 3.508, 14.232], [-10.965, 3.399, 14.35], [-10.918, 0.61, 14.387], [-13.609, 4.821, 14.873], [-8.246, 4.88, 15.341], [-2.918, 4.768, 15.253], [-14.777, 1.937, 15.768], [-4.232, 1.963, 15.986], [-9.545, 2.011, 16.162], [-6.88, 2.001, 16.062], [-1.472, 1.887, 16.009], [-12.175, 1.981, 16.314], [-5.562, 4.91, 17.074], [-0.138, 4.805, 16.947], [-11.029, 4.801, 17.162], [-2.881, 3.368, 17.898], [-13.679, 3.383, 17.932], [-8.206, 3.381, 18.021], [-2.885, 0.528, 17.902], [-13.66, 0.544, 17.927], [-8.234, 0.599, 18.02], [-5.581, 2.049, 18.867], [-0.158, 1.971, 18.774], [-10.92, 1.953, 18.982], [-1.528, 4.788, 19.782], [-12.315, 4.774, 19.867], [-6.908, 4.85, 19.829], [-4.239, 4.809, 19.845], [-14.946, 4.829, 19.785], [-9.602, 4.785, 19.865], [-2.885, 1.972, 20.682], [-13.623, 1.969, 20.896], [-8.201, 1.963, 20.904], [-0.135, 0.588, 21.664], [-11.003, 0.482, 21.76], [-5.63, 0.529, 21.761], [-0.106, 3.376, 21.651], [-10.983, 3.361, 21.753], [-5.663, 3.482, 21.775]]}, "structure_relaxed_in_r2scan": {"lattice_angstrom": [[0.0, 5.676, 0.0], [-16.053, 0.0, 0.0], [5.501, -1.135, 38.803]], "species": ["La", "La", "La", "Rh", "Rh", "Rh", "Rh", "Rh", "Rh", "La", "La", "La", "Ge", "Ge", "Ge", "Rh", "Rh", "Ge", "Rh", "Ge", "Rh", "Rh", "Rh", "La", "Ge", "Ge", "Ge", "Ge", "Ge", "Ge", "La", "Ge", "Ge", "Ge", "Ge", "Ge", "Ge", "Ge", "Ge", "Ge", "Ge", "Ge", "Ge", "Ge", "Ge", "Ge", "Ge", "Ge", "Ge", "Ge", "Ge", "Ge", "Ge", "Ge", "Ge", "Ge", "Ge", "Ge", "Ge", "Ge", "Ge", "Ge", "Ge", "Ge", "Ge", "Ge", "Ge", "Ge", "Ge", "Ge", "Ge", "Ge", "Ge", "Ge", "Ge", "Ge", "Ge", "Ge", "Ge", "Ge", "Ge", "Ge", "Ge", "Ge", "Ge", "Ge", "Ge", "Ge", "Ge", "Ge", "Ge", "Ge", "Ge", "Ge", "Ge", "Ge", "Ge", "Ge", "Ge", "Ge", "Ge", "Ge", "Ge", "Ge", "Ge", "Ge", "Ge", "Ge", "Ge", "Ge", "Ge", "Ge", "La", "La", "Rh", "Ge", "Ge", "Ge", "Ge", "Ge", "Ge", "La", "La", "Rh", "Ge", "Rh", "Rh", "Rh", "Rh", "Rh", "La", "La", "La", "Rh", "Rh", "Rh", "Rh", "Rh", "Rh", "La", "La", "La", "Rh", "Rh", "Rh", "Rh", "Rh", "Rh", "La", "La", "La", "Rh", "Rh", "Rh", "Rh", "Rh", "Rh", "La", "La", "La", "Rh", "Rh", "Rh", "Rh", "Rh", "Rh"], "cartesian_positions_angstrom": [[-13.864, 0.311, -16.257], [-3.339, 0.299, -16.082], [-8.178, 0.359, -16.157], [-7.171, 3.271, -15.606], [-9.793, 3.223, -15.441], [-1.76, 2.975, -15.176], [-15.216, 3.027, -15.139], [-4.546, 3.085, -14.946], [-12.358, 3.059, -14.911], [-0.484, 0.149, -14.219], [-11.184, 0.305, -14.127], [-5.544, 0.261, -12.947], [-13.95, 4.317, -13.478], [-2.914, 2.052, -13.24], [-13.948, 1.734, -13.311], [-8.449, 1.795, -13.551], [-8.428, 4.564, -13.396], [-6.424, 3.103, -13.368], [-2.831, 4.691, -13.288], [-10.399, 3.171, -13.064], [-12.42, 3.228, -11.806], [-4.592, 3.182, -11.806], [-14.305, -0.014, -11.523], [-0.354, 3.064, -11.232], [-2.256, 0.353, -11.333], [-8.66, 0.454, -11.605], [-10.788, 1.623, -10.339], [-4.289, 5.038, -10.147], [-12.185, 5.138, -10.25], [-5.49, 1.562, -10.124], [-7.95, 3.225, -10.653], [-13.455, 1.799, -10.101], [-0.031, 0.377, -9.877], [-1.963, 2.6, -8.251], [-10.042, 2.79, -8.074], [-5.998, 2.827, -7.984], [-0.109, 4.278, -8.05], [-3.916, 4.13, -7.921], [-12.012, 4.25, -7.971], [-14.054, 2.905, -7.98], [-8.025, 4.462, -8.099], [-14.047, 1.419, -6.02], [-10.033, 1.419, -6.02], [-6.02, 1.419, -6.02], [-2.007, 1.419, -6.02], [-12.04, 0.0, -6.02], [-8.027, 0.0, -6.02], [-4.013, 0.0, -6.02], [0.0, 0.0, -6.02], [-12.04, 4.257, -4.013], [-8.027, 4.257, -4.013], [-4.013, 4.257, -4.013], [0.0, 4.257, -4.013], [-10.033, 2.838, -4.013], [-6.02, 2.838, -4.013], [-2.007, 2.838, -4.013], [-14.047, 2.838, -4.013], [-10.033, 1.419, -2.007], [-6.02, 1.419, -2.007], [-2.007, 1.419, -2.007], [-14.047, 1.419, -2.007], [-8.027, 0.0, -2.007], [-4.013, 0.0, -2.007], [0.0, 0.0, -2.007], [-12.04, 0.0, -2.007], [-8.027, 4.257, 0.0], [-4.013, 4.257, 0.0], [0.0, 4.257, 0.0], [-12.04, 4.257, 0.0], [-6.02, 2.838, 0.0], [-2.007, 2.838, 0.0], [-14.047, 2.838, 0.0], [-10.033, 2.838, 0.0], [-6.02, 1.419, 2.007], [-2.007, 1.419, 2.007], [-14.047, 1.419, 2.007], [-10.033, 1.419, 2.007], [-4.013, 0.0, 2.007], [0.0, 0.0, 2.007], [-12.04, 0.0, 2.007], [-8.027, 0.0, 2.007], [-4.013, 4.257, 4.013], [0.0, 4.257, 4.013], [-12.04, 4.257, 4.013], [-8.027, 4.257, 4.013], [-2.007, 2.838, 4.013], [-14.047, 2.838, 4.013], [-10.033, 2.838, 4.013], [-6.02, 2.838, 4.013], [-2.007, 1.419, 6.02], [-14.047, 1.419, 6.02], [-10.033, 1.419, 6.02], [-6.02, 1.419, 6.02], [0.0, 0.0, 6.02], [-12.04, 0.0, 6.02], [-8.027, 0.0, 6.02], [-4.013, 0.0, 6.02], [-12.076, 4.276, 7.998], [-5.99, 2.926, 7.914], [-3.95, 4.248, 8.015], [-7.988, 4.308, 8.023], [-16.003, 4.119, 8.096], [-1.99, 2.745, 8.059], [-9.961, 2.892, 8.014], [-13.908, 2.579, 8.23], [-12.303, 0.503, 9.617], [-6.048, 1.499, 9.829], [-4.11, 5.677, 10.002], [-7.973, 5.68, 10.059], [-9.978, 1.509, 10.046], [-2.139, 1.47, 10.171], [-0.385, 5.291, 10.237], [-12.208, 3.262, 11.078], [-15.641, 2.322, 11.658], [-12.488, 0.509, 12.042], [-14.673, 5.161, 12.088], [-5.815, 2.545, 12.038], [-4.387, 4.826, 12.343], [-7.254, 4.857, 12.403], [-1.536, 4.782, 12.483], [-10.298, 4.888, 12.687], [-8.796, 2.017, 13.015], [-2.941, 1.956, 13.306], [-5.749, 0.761, 13.808], [-13.079, 2.027, 13.944], [-0.206, 0.562, 13.995], [-0.322, 3.375, 14.117], [-5.649, 3.54, 14.292], [-11.043, 3.383, 14.409], [-11.021, 0.675, 14.427], [-13.671, 4.827, 15.037], [-8.288, 4.832, 15.346], [-2.976, 4.804, 15.26], [-14.827, 1.958, 15.829], [-4.262, 1.923, 15.998], [-9.536, 2.007, 16.143], [-6.94, 1.948, 16.046], [-1.527, 1.895, 16.001], [-12.202, 2.007, 16.381], [-5.611, 4.868, 17.088], [-0.252, 4.823, 17.008], [-11.02, 4.822, 17.191], [-2.928, 3.418, 17.875], [-13.757, 3.391, 17.951], [-8.225, 3.383, 18.047], [-2.93, 0.543, 17.929], [-13.717, 0.585, 17.948], [-8.28, 0.595, 18.035], [-5.635, 2.002, 18.824], [-0.272, 1.98, 18.813], [-10.874, 1.973, 19.009], [-1.587, 4.815, 19.846], [-12.333, 4.823, 19.831], [-6.925, 4.876, 19.834], [-4.264, 4.81, 19.872], [-14.984, 4.842, 19.766], [-9.63, 4.805, 19.882], [-3.01, 2.022, 20.673], [-13.606, 2.001, 20.801], [-8.233, 1.999, 20.929], [-0.152, 0.646, 21.613], [-11.036, 0.454, 21.787], [-5.672, 0.517, 21.773], [-0.067, 3.391, 21.619], [-11.006, 3.359, 21.764], [-5.731, 3.463, 21.742]]}}], "notes_on_the_results": {"notes": ["the chemical potentials given are in the middle of the range that the two crystals allow; the search could add or remove atoms at those, as if from a reservoir, and the interface energy includes what that gained; had the two crystals been their only source, with pure elements left over, the same cells would give about 0.1 J/m², or less if those elements reacted in turn", "at electron barriers under 0.28 eV the Fermi level is inside r²SCAN's own conduction band, whose electrons may hold the barrier up", "at hole barriers under 0.02 eV the Fermi level is inside r²SCAN's own valence band, whose holes may hold the barrier up", "in all of its cells the two crystals have mixed, so the interface isn't abrupt: the barrier there is that of the mixed layer found, and not of the contact's own crystal and face, and the interface energy includes the heat of that reaction, as far as this thin cell and short search let it go"]}, "run_times": ["structure search with the learned potential PET-MAD, 3 runs (86 to 166 atoms): 440 to 651 s each on 16 vCPUs (AMD EPYC, Intel Xeon).", "r²SCAN relaxation in our DFT code, 3 runs (86 to 166 atoms): 170 to 1,312 s each on 16 vCPUs (Intel Xeon).", "r²SCAN single point in our DFT code (86 atoms): 457 s on 16 vCPUs (AMD EPYC).", "r²SCAN single point in our DFT code, 2 runs (162 to 166 atoms): 122 to 154 s each on 60 vCPUs (AMD EPYC)."]}